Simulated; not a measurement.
{"formula": "CrRuZn", "space_group": "I4mm", "property": "magnetic moments under pressure", "method": {"name": "r²SCAN, from cells of slightly less and more volume with the shape and atoms relaxed, at 0 K", "program": "dft", "known_error": "In our tests of r²SCAN on three strongly magnetic metals, the net moment's fall with pressure was within 12% of the measured one in two of them, but three times too small in YFe₂, and in 29 crystals whose d ln m/d ln V was 1 or more, another meta-GGA found no magnetic order in half, and typically differed by a factor of two in the rest."}, "notes": ["r²SCAN can give V, Cr or Mn moments that are too large, or that the real metal lacks, and may then make it far too soft. In one test, on ten metals in which a third or more of the atoms were of those elements and had at least 1 μB, three bulk moduli were 24 to 43% below the measured ones, and the rest within 18%.", "The remaining notes are on the crystal's structure and ground state.", "r²SCAN puts the magnetic metals Cr, Fe and Co too low in energy beside many of their compounds, so one that has been made can seem unstable, most of all where that element is among its competing phases.", "r²SCAN can give a metal moments that are too large, or that the real one lacks, and can choose the wrong order.", "r²SCAN's large moments on Cr made several metals' volumes over 5% too large in our tests."], "structure": {"cell": {"a": 3.046, "c": 8.665}, "sites": [["Cr", "2a", 0, 0, 0], ["Ru", "2a", 0, 0, 0.3431], ["Zn", "2a", 0, 0, 0.6724]], "relaxed_in": "r²SCAN", "starting_structure": "a calculated one from the Alexandria database"}, "values": {"log_moment_slope_with_log_volume": 1.32, "hydrostatic_bulk_modulus_GPa": 168}, "ground_state": {"method": "r²SCAN", "program": "dft", "energy_above_hull_meV_per_atom": 68, "magnetic_order": "antiferromagnetic"}, "notes_on_the_results": {"notes": ["With 2% less and more volume (steps of 0.02 in ln V), and the shape and atoms relaxed, in the same magnetic order, the pressure changes by +3.55 and −3.19 GPa, which is a bulk modulus of 168 GPa. Each 1% of volume changes a by 0.27% and c by 0.45%.", "The integral of the spin density's size, which is 1.15 μB per atom, changes by −2.64% when squeezed and by +2.66% when stretched, so d ln m/d ln V is 1.32."]}, "run_times": {"this_property": ["r²SCAN relaxation in a fixed cell, 7 runs (6 atoms, 1,024 k-points, spin-polarised): from 12 s (1 step) to 25 s (4 steps) on 16 vCPUs (Intel Xeon), summing to 1.9 min."]}}